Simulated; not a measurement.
{"formula": "BaEr2CuO5", "space_group": "Pnma", "property": "magnetic ordering temperature, exchange couplings and magnons", "method": {"name": "r²SCAN+U (U = 3 eV on Cu) fit to collinear orders' energies, with a classical Monte Carlo", "program": "Our DFT code and UppASD 6.0.2", "known_error": "Our tests had too few crystals with such spins to give its error."}, "notes": ["The couplings are from the energies of collinear orders, with the relaxed crystal held. 15 runs were made, in cells of up to 72 atoms. The k-meshes have 12 to 24 points.", "Without a U, this fit gave KCuF₃ five times its measured temperature, so with spins on Cu its temperatures may be far too high.", "The Curie–Weiss temperature is much rougher than an ordering temperature, and can have the wrong sign where couplings compete.", "A coupling's neighbours are the number of such pairs that an atom of its first site has, on average.", "With the same couplings, quantum spins S would have mean-field and Curie–Weiss temperatures (S + 1)/S times as large as these classical ones.", "With a U the couplings and magnons may still be too strong. Classical spins order too low, which can hide that in the temperature.", "The remaining notes are on the crystal's structure and ground state.", "Er is calculated as trivalent, with its 4f electrons held in the core, so their moment and levels are left out. Its PAW file is pslibrary's, regenerated with an added f projector that was set by agreement with VASP.", "In our tests on ten oxides and oxychlorides of divalent Cu, the gap in r²SCAN with a U missed measured ones by 0.4 eV on average, and was from 1.0 too narrow to 0.4 too wide.", "r²SCAN+U can choose the wrong magnetic order, or give one to a crystal that really has none."], "caution": "Some of these results are doubtful; see the notes after them.", "values": {"neel_temperature_without_4f_moments_K": 15, "mean_field_temperature_without_4f_moments_K": 28, "curie_weiss_temperature_without_4f_moments_K": -31, "model_keeps_the_order": true, "magnon_bandwidth_meV": 16, "fastest_magnon_speed_km_per_s": 12, "mean_spins_with_what_they_induce_μB": {"Cu": 1.0}, "chief_couplings": [{"pair": "Cu–Cu", "distance_Å": 5.01, "neighbours": 4, "spins": "half opposed", "J_meV": 0.08}, {"pair": "Cu–Cu", "distance_Å": 5.62, "neighbours": 2, "spins": "opposed", "J_meV": -1.19}, {"pair": "Cu–Cu", "distance_Å": 6.05, "neighbours": 2, "spins": "parallel", "J_meV": -0.03}, {"pair": "Cu–Cu", "distance_Å": 6.26, "neighbours": 2, "spins": "half opposed", "J_meV": -0.4}, {"pair": "Cu–Cu", "distance_Å": 8.26, "neighbours": 4, "spins": "opposed", "J_meV": -1.24}]}, "structure": {"cell": {"a": 12.066, "b": 5.619, "c": 7.076}, "sites": [["Ba", "4c", 0.0956, 0.25, 0.0702], ["Er", "4c", 0.2119, 0.25, 0.6164], ["Er", "4c", 0.426, 0.25, 0.8975], ["Cu", "4c", 0.3399, 0.25, 0.2861], ["O", "4c", 0.3991, 0.25, 0.584], ["O", "8d", 0.0677, -0.0052, 0.6629], ["O", "8d", 0.2275, 0.0031, 0.358]], "relaxed_in": "r²SCAN+U (U = 3 eV on Cu)", "starting_structure": "a measured one from the Crystallography Open Database"}, "ground_state": {"method": "r²SCAN+U", "program": "our DFT code", "energy_above_hull_meV_per_atom": 0, "magnetic_order_without_4f_moments": "antiferromagnetic"}, "notes_on_the_results": {"notes": ["They are fitted to E = −Σ J e·e over pairs of unit vectors, so a positive J favours parallel spins. There are 7 couplings, out to 8.3 Å, which take in those of longer bonds. Of the couplings, 2 are too small to tell from none, and taken as none. The fit misses the energies by 0.03 meV per spin, where those energies span 7.6 meV per spin. The 4f spins of Er are left out, since those electrons are held in the core. So these results are for the other spins alone. In the real crystal the 4f spins couple to those, which can change the order, its temperature and its magnons, most where the other spins' own couplings are weak.", "All of one atom's couplings add up to: Cu +7.28 meV. In such a sum each counts as positive where it favours this order. In the model, parallel spins lie 7.6 meV per spin above this order, with the structure held.", "In the model this order is stable against every small turn, so no spiral, canting or other order lies lower.", "In one direction its order has next to no stiffness, since its layers or chains are hardly coupled or since couplings cancel, and a lone layer or chain of such spins never quite orders. So the Monte Carlo's figure is only an estimate: the temperature at which the order spreads across the finite sample that was simulated, or across one of its layers. Whether and where the real crystal orders would depend on its anisotropy and on quantum fluctuations, which are left out.", "The magnons are from linear spin-wave theory without anisotropy. The long waves' speed in the slowest direction couldn't be settled."]}, "run_times": {"this_property": ["Our DFT code, r²SCAN+U single point, 15 runs (spin-polarised): from 17 s (36 atoms, 24 k-points) to 64 s (72 atoms, 16 k-points) on 16 vCPUs (AMD EPYC), summing to 8.1 min.", "UppASD, classical Heisenberg Monte Carlo temperature scan with the model's ground state and spin waves (8 spins and 56 couplings per cell, supercells of some thousands of spins): 42 s on 16 vCPUs (AMD EPYC).", "Together these used 2.3 vCPU-hours."]}}